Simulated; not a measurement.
{"formula": "MnPO4", "space_group": "Pnma", "property": "lattice thermal conductivity", "of": {"temperature_K": 300}, "method": {"name": "the phonons' Boltzmann equation by relaxation times, with three-phonon and isotope scattering but none by spins, and wave-like tunnelling between branches, on forces from r²SCAN+U", "program": "The DFT code and phono3py 4.13, with our own scripts for the force constants", "known_error": "In our tests near 300 K, some in PBEsol, crystals that were too anharmonic for this method or had imaginary modes came out at 0.3 to 4 times the measured value."}, "notes": ["The crystal is taken as perfectly ordered, and any mixing of its elements on one kind of site, as in a solid solution, would usually lower the conductivity, and greatly if their masses differ widely.", "The forces are those of the ferromagnetic state that was calculated, at 0 K. Heat that the spins carry is left out, and so is their scattering of phonons. That scattering would lower the lattice's part, above all where the spins are disordered. In our test at 300 K, MnF₂, MnO and MnTe, and NiO and Fe₂O₃ with a U, came out at 0.7 to 1.4 times their measured conductivities, but Cr₂O₃ at 3.4 times.", "An element's sites are numbered in the order in which the structure lists them.", "Wavevectors q are in the reciprocal axes of the conventional cell.", "The remaining notes are on the crystal's structure and ground state.", "A crystal with this formula and space group has been made, but this one began from another, predicted structure, and needn't have the same arrangement of atoms.", "In our tests on oxides, the gap in r²SCAN with a U missed measured ones by 0.5 eV on average, and was about as often too wide as too narrow.", "r²SCAN+U can choose the wrong magnetic order, or give one to a crystal that really has none."], "caution": "Some of these results are doubtful; see the notes after them.", "structure": {"cell": {"a": 8.521, "b": 6.548, "c": 4.743}, "sites": [["Mn", "4a", 0, 0, 0], ["P", "4c", 0.1788, 0.25, 0.4611], ["O", "4c", 0.1244, 0.25, 0.767], ["O", "4c", 0.3635, 0.25, 0.4306], ["O", "8d", 0.1244, 0.0552, 0.3129]], "relaxed_in": "r²SCAN+U (U = 1.7 eV on Mn)", "starting_structure": "a calculated one from the Materials Project"}, "values": {"conductivity_W_per_m_K": null}, "ground_state": {"method": "r²SCAN+U", "program": "dft", "energy_above_hull_meV_per_atom": 5, "magnetic_order": "ferromagnetic"}, "notes_on_the_results": {"notes": ["The conductivity isn't settled, since the fitted force constants give imaginary phonons, among them a long sound wave of 13i cm⁻¹ at q = (0, 0, 1/12) (in the Brillouin zone of Pnma), moving the atoms mostly along b, with 45% of its kinetic energy on O (21% on O3 and 12% on O1), 33% on Mn and 22% on P, so the crystal may be unstable at 0 K in this method, though the error from the fit or the k-points can be as large in a soft mode.", "With the imaginary modes simply left out, phono3py gives 4.8 W/(m K) at 300 K, as a mean over directions, with principal values from 4.0 to 5.3. That is by relaxation times and tunnelling, and without four-phonon scattering. It may be far off, and counts as no value. In our test in DFT, five real crystals with modes of up to 110i cm⁻¹ came out at 0.3 to 1.9 times their measured conductivities.", "A separate calculation of its harmonic spectrum, by frozen waves, found no imaginary mode at its own wavevectors.", "The remaining notes are on the crystal's structure and ground state.", "The crystal lies 5 meV per atom above another structure of this formula, one built by analogy with a form of MnAsO₄, in space group P2_1/c."]}, "run_times": {"this_property": ["Drawing of randomly displaced supercells: 2 s on 4 vCPUs (AMD EPYC).", "r²SCAN+U single point, 62 runs (spin-polarised): from 20 s (72 atoms, 2×2×2 k-mesh) to 1.7 min (120 atoms, 12 k-points) on 16 vCPUs, summing to 45 min.", "PBEsol+U single point, 4 runs (24 atoms, spin-polarised): from 9 s (24 k-points, light settings) to 15 s (36 k-points) on 4 vCPUs (AMD EPYC), summing to 47 s.", "PBEsol+U single point, 2 runs (24 atoms, spin-polarised): 11 s (144 k-points) and 26 s (192 k-points) on 16 vCPUs.", "PBEsol+U search for the lowest filling of the orbitals, 2 runs (24 atoms, 12 k-points, spin-polarised, light settings): 8 s each on 4 vCPUs (AMD EPYC).", "PBEsol+U relaxation (24 atoms, 72 k-points, spin-polarised, 6 steps): 15 s on 16 vCPUs (AMD EPYC).", "PBEsol+U single point with band energies, 2 runs (24 atoms, 144 k-points, spin-polarised): 16 s (bands at 9 k-points) and 34 s (bands at 110 k-points) on 16 vCPUs (AMD EPYC).", "PBEsol+U DFPT permittivity and Born charges with their ground state (24 atoms, 144 k-points, further k-points of its own for the field's response, spin-polarised): 1.7 min on 16 vCPUs (AMD EPYC).", "phono3py, harmonic phonons, after a fit of force constants to given forces (24 atoms, 225 q-points): 82 s on 16 vCPUs (AMD EPYC).", "phono3py, phonon Boltzmann transport by relaxation times with three-phonon scattering, after a fit of force constants to given forces (24 atoms, 225 q-points): 2.5 min on 16 vCPUs (AMD EPYC).", "Together these used 14 vCPU-hours."]}}